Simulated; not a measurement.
{"formula": "YPd5Al2", "space_group": "I4/mmm", "property": "dilute substitutional solute", "of": {"solute": "Mn"}, "method": {"name": "r²SCAN supercell, relaxed in a fixed cell and corrected for its strain", "program": "dft", "known_error": "In pure non-magnetic metals, plain r²SCAN missed 22 measured heats of solution by 0.13 eV on average and up to 0.5, 32 changes of volume by 0.6 Å³ and up to 3.8, with transition metals' the worst, and 18 bindings with a vacancy by 0.07 eV and up to 0.2, and all three heats at saturation were 0.3 to 0.7 eV too high; no compound was checked."}, "notes": ["One atom of Mn took the place of one of Al or Y or Pd in a supercell of 72 atoms that repeats every 11.5 Å, and the atoms were relaxed in the fixed cell. Each of four unlike sites was calculated.", "An element's sites are numbered in the order in which the structure lists them."], "values": {"replaces": "Al", "heat_of_solution_from_its_element_eV": -0.37, "chemical_potential_of_the_replaced_atom_for_that_heat_from_its_element_eV": -1.57, "heat_of_solution_at_saturation_eV": 0.26, "change_of_volume_Å3_per_solute_atom": 1.8, "solute_moment_μB": 4.1}, "structure": {"cell": {"a": 4.111, "c": 14.871}, "sites": [["Y", "2a", 0, 0, 0], ["Pd", "2b", 0, 0, 0.5], ["Pd", "8g", 0, 0.5, 0.1448], ["Al", "4e", 0, 0, 0.2533]], "relaxed_in": "r²SCAN", "starting_structure": "a calculated one from the Materials Project"}, "ground_state": {"method": "r²SCAN", "program": "dft", "energy_above_hull_meV_per_atom": 0, "magnetic_order": "none"}, "notes_on_the_results": {"notes": ["Its heat of solution on Al is −0.37 eV, counted from antiferromagnetic δ-Mn (space group Im-3m, lower in r²SCAN than its usual form), so dissolving it gives off heat. That is for the growth of the host that favours the solute most, with a chemical potential, counted from the element at 0 K, of −1.57 eV for Al, in equilibrium with solid Pd₂Al from the Materials Project and solid Y₈Pd₂₄Al (structure by analogy). The heat would be −0.06 eV on Y, 0.34 eV on Pd1 and 0.45 eV on Pd2, in the growth that favours each. So those differences needn't be site preferences. The Mn prefers the site of Al to that of Y by 0.31 eV where the host is grown poorest in Al or Y, and the site of Al to that of Pd1 by 0.06 eV where it is poorest in Pd. At saturation the heat on Al is 0.26 eV, with chemical potentials, counted from the elements at 0 K, of −0.63 eV for Mn and −1.57 eV for Al, in equilibrium with solid Pd₂Al from the Materials Project, solid MnPd from the Materials Project and solid Y₈Pd₂₄Al (structure by analogy). That heat depends on how stable solid Y₈Pd₂₄Al really is, for which only a predicted structure was used. The higher the heat at saturation, the less dissolves.", "With the Mn on Al, relaxing moves the nearest atoms: 8 Pd by 0.05 Å outwards; 4 Al by 0.03 Å inwards. The Mn stays on the site, and as nearest neighbours has 8 Pd at 2.61 to 2.65 Å and 4 Al at 2.88 Å. By the cell's stress and the host's bulk modulus, each atom of Mn would swell the crystal by 1.8 Å³, or 11% of a mean atom's volume. The Mn has a moment of 4.07 μB. A real solute's may fluctuate or be screened, which this calculation can't show, and its size and heat depend on it. The cell has a net moment of 4.64 μB, along the solute's.", "On Y the Mn would change the volume by −8.1 Å³, has a moment of 4.40 μB, and has 12 Pd at 2.85 to 2.92 Å. On Pd1 it would change the volume by +2.6 Å³, has a moment of 4.27 μB, and has 8 Pd at 2.92 Å and 4 Y at 3.04 Å. On Pd2 it would change the volume by +2.5 Å³, has a moment of 3.92 μB, and has 4 Al at 2.70 to 2.75 Å, 7 Pd at 2.82 to 3.24 Å and 2 Y at 3.01 Å.", "No site between the atoms was calculated. Each cell was relaxed again after the Mn had been pushed 0.3 Å off its place, so that no symmetry could hold it. That gained no more than 0.02 eV. A lower form may still have been missed. Zero-point motion and the entropy of vibrations are left out."]}, "run_times": {"this_property": ["Choice of a supercell: 2 s on 16 vCPUs (Intel Xeon).", "r²SCAN single point, 3 runs (8 atoms, 1,125 k-points): 14 to 25 s each on 4 vCPUs, summing to 55 s.", "r²SCAN single point, 8 runs (72 atoms, spin-polarised): from 29 s (16 k-points) to 5.4 min (5×5×5 k-mesh) on 16 vCPUs (AMD EPYC), summing to 17 min.", "r²SCAN relaxation in a fixed cell, 16 runs (72 atoms, 16 k-points): from 23 s (4 steps) to 3.9 min (spin-polarised, 5 steps) on 16 vCPUs, summing to 22 min.", "Together these used 11 vCPU-hours.", "Its runs, timed or not, include those on the perfect crystal, but not any shared ones behind its elements' energies and its competing phases."]}}